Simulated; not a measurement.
{"formula": "C11H9ClN2", "space_group": "P-1", "property": "band gap under pressure", "method": {"name": "r²SCAN+rVV10, from cells of slightly less and more volume with the shape and atoms relaxed, at 0 K", "program": "dft", "known_error": "In our tests of r²SCAN on nine mostly stiff crystals without moments, the gap's dE/d ln V was on average 1.0 eV from the measured one and its dE/dP 7 meV per GPa, though a soft crystal's error per GPa can be many times that."}, "notes": ["Its molecules, chains or layers are only weakly bound to one another, so the modulus, and any slope per GPa, is rough.", "The remaining notes are on the crystal's structure and ground state.", "In a crystal of molecules, the gap in r²SCAN+rVV10 was typically 35 to 45% narrower than by G₀W₀ in our tests."], "values": {"gap_slope_with_pressure_meV_per_GPa": -199, "gap_slope_with_log_volume_eV": 2.32, "least_direct_gap_slope_with_log_volume_eV": 1.18, "hydrostatic_bulk_modulus_GPa": 11.6}, "structure": {"cell": {"a": 3.775, "b": 10.66, "c": 12.387, "alpha": 64.93, "beta": 88.11, "gamma": 88.5}, "sites": [["C", "2i", -0.0001, 0.4261, 0.2344], ["C", "2i", 0.0039, 0.6644, 0.088], ["C", "2i", 0.0965, 0.5264, 0.1224], ["C", "2i", 0.1919, 0.5312, 0.6895], ["C", "2i", 0.19, 0.2944, 0.834], ["C", "2i", 0.2186, 0.1229, 0.6937], ["C", "2i", 0.2663, 0.0358, 0.6379], ["C", "2i", 0.2898, 0.3944, 0.721], ["C", "2i", 0.339, 0.0792, 0.8106], ["C", "2i", 0.4303, 0.9069, 0.6977], ["C", "2i", 0.4649, 0.1281, 0.1869], ["H", "2i", 0.0722, 0.3182, 0.2626], ["H", "2i", 0.0884, 0.7429, 0.0019], ["H", "2i", 0.0817, 0.2211, 0.6496], ["H", "2i", 0.171, 0.0681, 0.5482], ["H", "2i", 0.2522, 0.4964, 0.0618], ["H", "2i", 0.3465, 0.1062, 0.9644], ["H", "2i", 0.3408, 0.2283, 0.1354], ["H", "2i", 0.4549, 0.3679, 0.6605], ["H", "2i", 0.47, 0.8358, 0.6567], ["N", "2i", 0.2928, 0.1558, 0.8751], ["N", "2i", 0.495, 0.9544, 0.8692], ["Cl", "2i", 0.3293, 0.6556, 0.5504]], "relaxed_in": "r²SCAN+rVV10", "starting_structure": "a measured one from the Crystallography Open Database"}, "ground_state": {"method": "r²SCAN+rVV10", "program": "dft", "energy_above_hull_meV_per_atom": 247, "band_gap_eV": 2.91, "magnetic_order": "none"}, "notes_on_the_results": {"notes": ["With 2% less and more volume (steps of 0.02 in ln V), and the shape and atoms relaxed, the pressure changes by +0.25 and −0.21 GPa, which is a bulk modulus of 11.6 GPa. Each 1% of volume changes a by 0.55%, b by 0.24% and c by 0.31%, and the angles too.", "The r²SCAN+rVV10 gap changes by −47 meV when squeezed and by +45 meV when stretched, so dE/d ln V is 2.32 eV and dE/dP is −198.9 meV per GPa.", "The least direct gap changes by −24 meV when squeezed and by +23 meV when stretched, so its dE/d ln V is 1.18 eV and its dE/dP is −101.0 meV per GPa."]}, "run_times": {"this_property": ["r²SCAN+rVV10 relaxation in a fixed cell, 11 runs (46 atoms, 90 k-points): from 18 s (1 step) to 2.2 min (9 steps) on 16 vCPUs, summing to 10 min.", "r²SCAN+rVV10 single point with band energies, 3 runs (46 atoms, 20 k-points, bands at 48 k-points): 9 to 22 s each on 16 vCPUs, summing to 44 s.", "Together these used 2.9 vCPU-hours."]}}